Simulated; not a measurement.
{"formula": "Pd3Se8", "space_group": "R-3", "property": "relaxed structure and formation energy", "method": {"name": "r²SCAN", "program": "dft", "known_error": "On compounds other than oxides and halides in our tests, it missed measured formation enthalpies by 0.06 eV per atom and volumes by 1.6% on average. Its competing phases and elements may have used one too. Put on one zero, their energies agreed within 0.13 meV per atom in nine of ten, but about one magnetic run in fifty ended in another state."}, "notes": ["A learned potential took the relaxation's first steps, and DFT finished it. No distortion of lower symmetry was looked for, except any that an order of spins or orbitals brings, so the crystal may be unstable against one.", "The hull is built from a list of measured and predicted phases of these elements, in the same method. Most of those were relaxed by a learned potential and then loosely by DFT, which in a few left the potential's cell as it was.", "In our tests the cohesive energies of 22 transition metals missed by 0.4 eV per atom on average, and a compound carries its elements' errors in proportion.", "The states at the Fermi level are averaged over about 0.1 eV.", "A label such as Se1 counts that element's sites, in the structure's order.", "The formation energy is relative to fcc Pd (ferromagnetic in r²SCAN, unlike the real metal; the moments lower that metal by about 10 meV per Pd atom) and trigonal Se.", "Our list of phases has no other structure of this formula, so none was compared."], "values": {"formation_energy_eV_per_atom": -0.234, "energy_above_hull_meV_per_atom": 32, "cohesive_energy_eV_per_atom": 3.19, "band_gap_eV": 0.0, "states_at_fermi_level_per_eV_per_atom": 0.58, "unenhanced_sommerfeld_coefficient_mJ_per_K2_per_mol_of_atoms": 1.38, "density_g_per_cm3": 6.67, "volume_Å3_per_atom": 21.53, "magnetic_order": "none", "dimensions_of_bonding": 3, "is_polar": false, "nearest_neighbours_Å": {"Se–Se": 2.34, "Pd–Se": 2.58}, "neighbours": {"Pd": "6 Se (2 at 2.58, 2 at 2.59 and 2 at 2.62 Å) [PdSe₆ octahedron, angles 85 to 95°]", "Se1": "1 Se at 2.34 Å and 3 Pd at 2.62 Å", "Se2": "1 Se at 2.35 Å and 2 Pd at 2.58 and 2.59 Å"}, "lowest_mixture_of_other_formulas": [{"formula": "PdSe2", "space_group": "Pbca", "share_of_atoms": 0.818, "formation_energy_eV_per_atom": -0.325, "structure_is_from": "the Materials Project"}, {"formula": "Se", "share_of_atoms": 0.182}], "energy_above_that_mixture_meV_per_atom": 32}, "structure": {"cell": {"a": 8.878, "c": 10.407}, "sites": [["Pd", "9d", 0.5, 0, 0.5], ["Se", "6c", 0, 0, 0.1126], ["Se", "18f", 0.0232, 0.264, 0.3718]], "relaxed_in": "r²SCAN", "before_relaxation": {"source": "a calculated one, made by putting other elements into a structure from the Materials Project or the Crystallography Open Database and relaxing it with the learned potential PET-OMat", "space_group": "R-3", "cell": {"a": 8.954, "c": 10.406}, "sites": [["Pd", "9d", 0.5, 0, 0.5], ["Se", "6c", 0, 0, 0.1153], ["Se", "18f", 0.0216, 0.2647, 0.3726]]}}, "notes_on_the_results": {"notes": ["Through its 6 Se, Pd shares corners with 8 Pd (Pd–Se–Pd 113 to 116°).", "The relaxed crystal is itself among the listed phases, one from Alexandria.", "No lower state came from starting with parallel or opposed spins."]}, "run_times": {"relaxation_and_ground_state": ["The learned potential PET-MAD, first guess at the structure, which DFT may not use (11 atoms): 9 s on 4 vCPUs (AMD EPYC).", "r²SCAN single point, 6 runs: from 7 s (11 atoms, 128 k-points, light settings) to 39 s (22 atoms, 4×4×4 k-mesh, spin-polarised, light settings) on 4 vCPUs, summing to 2.3 min.", "r²SCAN single point, 2 runs (11 atoms): 6 s (128 k-points, spin-polarised, light settings) and 7 s (432 k-points) on 16 vCPUs (AMD EPYC).", "r²SCAN single point, 2 runs (22 atoms, spin-polarised, light settings): 3 s (4×4×4 k-mesh) and 4 s (64 k-points) on one H100 GPU.", "r²SCAN relaxation (11 atoms, 196 k-points, 5 steps): 8 s on 16 vCPUs (Intel Xeon 6975P-C).", "r²SCAN relaxation (11 atoms, 432 k-points, 5 steps): 1.8 min on 4 vCPUs (Intel Xeon Platinum 8259CL).", "r²SCAN single point with band energies (11 atoms, 196 k-points, bands at 178 k-points): 30 s on 4 vCPUs (Intel Xeon 6975P-C).", "Together these used 24 vCPU-minutes and 7 s of an H100."]}}